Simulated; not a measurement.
{"formula": "KEuSiS4", "space_group": "P2_1", "property": "relaxed structure and ground state", "method": {"name": "r²SCAN+rVV10", "program": "dft", "in_general": "The crystal is relaxed with density functional theory in a plane-wave PAW code, using r²SCAN+rVV10, with spin. That is r²SCAN, a meta-GGA functional, with the nonlocal rVV10 term for dispersion forces. DFT starts from a learned potential's guess (PET-MAD or PET-OMat) where that lies near the starting structure, and from the starting structure too where the guess goes far. A few collinear magnetic orders are tried wherever a moment survives, and the relaxation keeps the starting symmetry unless such an order lowers it. All this is at 0 K, for perfectly ordered crystals, without zero-point energy, spin–orbit coupling or a Hubbard U.", "caveats": ["r²SCAN can make the volume of a compound of divalent Eu 5% too small. It also binds trivalent Eu too weakly, by about 0.6 eV for each Eu atom beyond its usual error, in our test against measurement.", "The ground state's runs didn't search the filling of the open d or f shell, so a state of lower energy, perhaps with a gap, may have been missed."]}, "notes": ["r²SCAN can make the volume of a compound of divalent Eu 5% too small. It also binds trivalent Eu too weakly, by about 0.6 eV for each Eu atom beyond its usual error, in our test against measurement."], "caution": "Some of these results are doubtful; see the notes after them.", "values": {"volume_Å3_per_atom": 24.97, "density_g_per_cm3": 3.3, "formation_energy_eV_per_atom": -1.497, "cohesive_energy_eV_per_atom": 4.42, "band_gap_eV": 0.0, "magnetic_order": "ferromagnetic", "net_spin_moment_μB_per_formula_unit": 6.0, "largest_atomic_spin_moment_μB": 6.34}, "structure": {"cell": {"a": 6.516, "b": 6.641, "c": 8.482, "beta": 107.75}, "sites": [["K", "2a", 0.2291, 0, 0.434], ["Eu", "2a", 0.2659, 0.0278, 0.9445], ["Si", "2a", 0.2854, 0.4818, 0.184], ["S", "2a", 0.0874, 0.4362, 0.9361], ["S", "2a", 0.0929, 0.4784, 0.3426], ["S", "2a", 0.4788, 0.75, 0.7687], ["S", "2a", 0.4725, 0.7484, 0.2123]], "relaxed_in": "r²SCAN+rVV10", "starting_structure": "a measured one from the Crystallography Open Database", "before_relaxation": {"space_group": "P2_1", "cell": {"a": 6.426, "b": 6.582, "c": 8.566, "beta": 107.83}, "sites": [["K", "2a", 0.2251, 0, 0.434], ["Eu", "2a", 0.2701, 0.02, 0.9493], ["Si", "2a", 0.2835, 0.4871, 0.18], ["S", "2a", 0.0858, 0.441, 0.9343], ["S", "2a", 0.0884, 0.4863, 0.3355], ["S", "2a", 0.4795, 0.751, 0.7733], ["S", "2a", 0.4811, 0.7504, 0.2095]]}}, "measured": ["Measured at 170 K: a = 6.426 Å, b = 6.582 Å, c = 8.566 Å and β = 107.83° (Evenson and Dorhout, Inorganic Chemistry, 2001; COD 4319634). The relaxed volume is 1.4% larger. In the measured cell, the relaxed fractional coordinates put every atom within 0.08 Å of its measured place."], "notes_on_the_results": {"notes": ["Relaxed KEuSiS₄: space group P2_1, 14 atoms in the primitive cell, 24.97 Å³ per atom, 3.30 g/cm³", "Neighbours: K has 8 S at 3.22 to 3.60 Å [1 more S at 4.25 Å]. Eu has 7 S at 2.83 to 2.97 Å. Si has 4 S (1 at 2.10, 1 at 2.12 and 2 at 2.13 Å) [SiS₄ tetrahedron, angles 103 to 114°]. S1 has 1 Si at 2.13 Å, 2 Eu at 2.85 and 2.94 Å and 1 K at 3.22 Å. S2 has 1 Si at 2.10 Å, 1 Eu at 2.83 Å and 3 K (1 at 3.23, 1 at 3.33 and 1 at 3.60 Å). S3 and S4 have 1 Si at 2.12 to 2.13 Å, 2 Eu at 2.86 to 2.97 Å and 2 K at 3.26 to 3.46 Å. The shortest Eu–Si distance is 3.43 Å and K–Si 3.78 Å.", "Formation energy: −1.497 eV per atom, from bcc K (space group Im-3m), distorted bcc Eu (space group Cmme, antiferromagnetic in r²SCAN+rVV10), Si (space group Fd-3m) and orthorhombic S₈ (space group Fddd).", "A moment of about 6 μB marks Eu as trivalent, or nearly so. The real trivalent ion has no moment in its ground state, since its orbital moment, which is left out here, cancels its spin. r²SCAN+rVV10 also puts its one empty majority-spin 4f level at or just above the Fermi level, which closes any real gap or makes it far too narrow.", "Magnetism: undecided, since the lowest states are too close to rank with confidence. One has opposed spins and no net moment, and the results here are for another, which is ferromagnetic, with a net moment of 6.00 μB per formula unit (μ₀M = 0.400 T). The moments within atomic spheres, whose radii are about 0.4 of each atom's shortest bond and so grow with it, are Eu 6.34, S1 −0.07, S2 −0.06, S3 −0.06, S4 −0.07 μB.", "This is the lowest state found from ten collinear starts. On the structure relaxed from parallel spins, rougher runs with fewer k-points give the states these energies in meV per Eu, by the share of Eu–Eu pairs that are opposed: parallel, 0; none at 4.41 Å, none at 5.09 Å, none at 6.52 Å and all at 8.00 Å, +0.3; half at 4.41 Å, half at 5.09 Å, none at 6.52 Å and half at 8.00 Å, +2.4; half at 4.41 Å, half at 5.09 Å, all at 6.52 Å and half at 8.00 Å, +4.8; all at 4.41 Å, all at 5.09 Å, none at 6.52 Å and none at 8.00 Å, +6.4. With the full k-points, and relaxed only where that promised a gain, the best other state lies 0.3 meV per Eu higher. The list leaves out further states, from +5.3 up.", "Band gap (r²SCAN+rVV10): none, or under 0.05 eV, as the valence and conduction bands touch or nearly do. The density of states at the Fermi level, averaged over about 0.1 eV, is 0.23 per eV per atom. Its spin polarisation is 99%, in favour of the majority spin. It is a half-metal: the minority spin has a gap of 3.82 eV, with the Fermi level 0.17 eV above the gap's lower edge. But r²SCAN puts europium's filled 4f states too high, which often closes a gap, and makes what is said of the two spins unreliable. The electrons here nearly fill whole bands, so the real crystal may well be a semiconductor."], "on_the_method": {"caveats": ["A moment of about 6 μB marks Eu as trivalent, or nearly so. The real trivalent ion has no moment in its ground state, since its orbital moment, which is left out here, cancels its spin. r²SCAN+rVV10 also puts its one empty majority-spin 4f level at or just above the Fermi level, which closes any real gap or makes it far too narrow.", "The density of states at the Fermi level, averaged over about 0.1 eV, is 0.23 per eV per atom. Its spin polarisation is 99%, in favour of the majority spin. It is a half-metal: the minority spin has a gap of 3.82 eV, with the Fermi level 0.17 eV above the gap's lower edge. But r²SCAN puts europium's filled 4f states too high, which often closes a gap, and makes what is said of the two spins unreliable."]}}, "run_times": {"this_calculation": ["r²SCAN+rVV10 single point (14 atoms, 24 k-points, spin-polarised): 41 s on 4 vCPUs (Intel Xeon).", "r²SCAN+rVV10 single point, 16 runs (spin-polarised): from 13 s (14 atoms, 96 k-points, light settings) to 75 s (28 atoms, 120 k-points) on 16 vCPUs, summing to 7.9 min.", "r²SCAN+rVV10 relaxation (14 atoms, 120 k-points, spin-polarised, 6 steps): 3.7 min on 16 vCPUs (Intel Xeon).", "r²SCAN+rVV10 single point with band energies, 4 runs (14 atoms, 240 k-points, spin-polarised): from 31 s (bands at 18 k-points) to 2.2 min (bands at 10 k-points) on 16 vCPUs, summing to 5.5 min.", "Together these used 4.6 vCPU-hours."]}}